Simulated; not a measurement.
{"formula": "Sr2Pd4CuGa3", "space_group": "P-4m2", "property": "relaxed structure and formation energy", "method": {"name": "r²SCAN", "program": "dft", "known_error": "On alloys and other crystals with few anions or none in our tests, it missed measured formation enthalpies by 0.05 eV per atom and volumes by 1.5% on average. Its competing phases and elements may have used any of our builds. Put on one zero, their energies agreed within 0.13 meV per atom in nine of ten, but about one magnetic run in fifty ended in another state."}, "notes": ["A learned potential took the relaxation's first steps, and DFT finished it. No distortion of lower symmetry was looked for, except any that an order of spins or orbitals brings, so the crystal may be unstable against one.", "The hull is built from a list of measured and predicted phases of these elements, in the same method. Most of those were relaxed by a learned potential and then loosely by DFT, which in a few left the potential's cell as it was.", "In our tests the cohesive energies of 22 transition metals missed by 0.4 eV per atom on average, and a compound carries its elements' errors in proportion.", "The states at the Fermi level are averaged over about 0.1 eV.", "A label such as Pd1 counts that element's sites, in the structure's order.", "The formation energy is relative to fcc Sr (ferromagnetic in r²SCAN, unlike the real metal; the moments lower that metal by about 8 meV per Sr atom), fcc Pd (ferromagnetic in r²SCAN, unlike the real metal; the moments lower that metal by about 10 meV per Pd atom), fcc Cu and α-Ga.", "Our list of phases has no other structure of this formula, so none was compared."], "structure": {"cell": {"a": 4.391, "c": 10.143}, "sites": [["Sr", "2g", 0, 0.5, 0.2537], ["Pd", "1a", 0, 0, 0], ["Pd", "1b", 0.5, 0.5, 0], ["Pd", "2g", 0, 0.5, 0.6288], ["Cu", "1c", 0.5, 0.5, 0.5], ["Ga", "1d", 0, 0, 0.5], ["Ga", "2g", 0, 0.5, 0.8766]], "relaxed_in": "r²SCAN", "before_relaxation": {"source": "a calculated one from the Alexandria database", "space_group": "P-4m2", "cell": {"a": 4.42, "c": 10.337}, "sites": [["Sr", "2g", 0, 0.5, 0.2549], ["Pd", "1a", 0, 0, 0], ["Pd", "1b", 0.5, 0.5, 0], ["Pd", "2g", 0, 0.5, 0.6308], ["Cu", "1c", 0.5, 0.5, 0.5], ["Ga", "1d", 0, 0, 0.5], ["Ga", "2g", 0, 0.5, 0.8757]]}}, "values": {"formation_energy_eV_per_atom": -0.658, "energy_above_hull_meV_per_atom": 46, "cohesive_energy_eV_per_atom": 3.9, "band_gap_eV": 0.0, "states_at_fermi_level_per_eV_per_atom": 0.48, "unenhanced_sommerfeld_coefficient_mJ_per_K2_per_mol_of_atoms": 1.14, "density_g_per_cm3": 7.42, "volume_Å3_per_atom": 19.55, "magnetic_order": "none", "dimensions_of_bonding": 3, "is_polar": false, "nearest_neighbours_Å": {"Pd–Ga": 2.51, "Pd–Cu": 2.55, "Sr–Pd": 3.33}, "neighbours": {"Sr": "8 Pd (4 at 3.33 and 4 at 3.38 Å), 2 Cu at 3.33 Å and 6 Ga (2 at 3.33 and 4 at 3.37 Å)", "Pd1 and Pd2": "4 Ga at 2.53 Å, 4 Pd at 3.10 Å and 4 Sr at 3.38 Å [distorted cuboctahedron]", "Pd3": "3 Ga (1 at 2.51 and 2 at 2.55 Å), 2 Cu at 2.55 Å and 4 Sr at 3.33 Å", "Cu": "4 Pd at 2.55 Å, 4 Ga at 3.10 Å and 4 Sr at 3.33 Å", "Ga1": "4 Pd at 2.55 Å, 4 Cu at 3.10 Å and 4 Sr at 3.33 Å [distorted cuboctahedron]", "Ga2": "5 Pd (1 at 2.51 and 4 at 2.53 Å) and 4 Sr at 3.37 Å"}, "shortest_distances_of_other_pairs_Å": {"Ga–Ga": 3.99}, "lowest_mixture_of_other_formulas": [{"formula": "SrPd3Ga2", "space_group": "P6/mmm", "share_of_atoms": 0.6, "formation_energy_eV_per_atom": -0.812, "structure_is_from": "OQMD"}, {"formula": "SrPdGa", "space_group": "P2_1/c", "share_of_atoms": 0.3, "formation_energy_eV_per_atom": -0.72, "structure_is_by_analogy": true}, {"formula": "Cu", "share_of_atoms": 0.1}], "energy_above_that_mixture_meV_per_atom": 46}, "notes_on_the_results": {"notes": ["No lower state came from starting with parallel or opposed spins."]}, "run_times": {"relaxation_and_ground_state": ["The learned potential PET-MAD, first guess at the structure, which DFT may not use (10 atoms): 15 s on 4 vCPUs (Intel Xeon).", "r²SCAN single point, 12 runs (10 atoms): from 14 s (75 k-points, spin-polarised) to 39 s (192 k-points, spin-polarised, light settings) on 4 vCPUs (AMD EPYC), summing to 4.8 min.", "r²SCAN single point, 2 runs (20 atoms, spin-polarised, light settings): 21 s (98 k-points) and 36 s (128 k-points) on 16 vCPUs (AMD EPYC).", "r²SCAN relaxation (10 atoms, 196 k-points, 5 steps): 34 s on 4 vCPUs (AMD EPYC).", "r²SCAN single point with band energies (10 atoms, 256 k-points, bands at 115 k-points): 17 s on 16 vCPUs (AMD EPYC).", "Together these used 42 vCPU-minutes."]}}